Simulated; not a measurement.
{"formula": "CsLiBeI4", "space_group": "P2_1/m", "property": "electric field gradients and quadrupole couplings", "method": {"name": "r²SCAN+rVV10", "program": "dft", "known_error": "In our tests on 74 crystals, 83 quadrupole couplings of various elements lay typically 10% from the measured ones, and within 25% four times in five, though small ones can be far off."}, "notes": ["The gradients are for atoms at rest. Vzz is the tensor's principal value of largest size. A coupling is the size of eQVzz/h, for the isotope's tabulated quadrupole moment Q (Stone, IAEA, INDC(NDS)-0833, 2021). A site's number counts its element's sites in the structure's order.", "Spin–orbit coupling is left out, which can move the gradients at and beside I. In our tests it moved some heavy elements' by next to nothing, and Bi's in Bi₂Se₃ by over half.", "The remaining notes are on the crystal's structure and ground state.", "The gap of a halide in r²SCAN+rVV10 is typically 25 to 35% too narrow, by our tests.", "With spin–orbit coupling a gap in r²SCAN+rVV10 is usually too narrow, so it needn't be nearer the real one than the gap without."], "structure": {"cell": {"a": 6.593, "b": 8.118, "c": 10.31, "beta": 109.74}, "sites": [["Cs", "2e", 0.1991, 0.25, 0.4034], ["Li", "2e", 0.1945, 0.25, 0.8505], ["Be", "2e", 0.6558, 0.25, 0.8032], ["I", "2e", 0.8092, 0.25, 0.6146], ["I", "2e", 0.9508, 0.25, 1.0162], ["I", "4f", 0.4328, 0.0066, 0.7773]], "relaxed_in": "r²SCAN+rVV10", "starting_structure": "a calculated one from the Alexandria database"}, "values": {"sites": {"Cs": {"Vzz_1e21_V_per_m2": -1.76, "asymmetry": 0.29, "isotope": "133Cs", "quadrupole_coupling_size_MHz": 0.146, "highest_NQR_line_MHz": 0.031}, "Li": {"Vzz_1e21_V_per_m2": -0.084, "asymmetry": 0.76, "isotope": "7Li", "quadrupole_coupling_size_MHz": 0.081, "highest_NQR_line_MHz": 0.044}, "Be": {"Vzz_1e21_V_per_m2": 0.148, "asymmetry": 0.43, "isotope": "9Be", "quadrupole_coupling_size_MHz": 0.19, "highest_NQR_line_MHz": 0.098}, "I1": {"Vzz_1e21_V_per_m2": 24.3, "asymmetry": 0.22, "Vzz_axis": "towards a neighbouring Be", "isotope": "127I", "quadrupole_coupling_size_MHz": 404, "highest_NQR_line_MHz": 120}, "I2": {"Vzz_1e21_V_per_m2": 32.1, "asymmetry": 0.7, "Vzz_axis": "towards a neighbouring Be", "isotope": "127I", "quadrupole_coupling_size_MHz": 533, "highest_NQR_line_MHz": 148}, "I3": {"Vzz_1e21_V_per_m2": 27.4, "asymmetry": 0.5, "Vzz_axis": "towards a neighbouring Be", "isotope": "127I", "quadrupole_coupling_size_MHz": 456, "highest_NQR_line_MHz": 131}}}, "ground_state": {"method": "r²SCAN+rVV10", "program": "dft", "energy_above_hull_meV_per_atom": 22, "magnetic_order": "none"}, "notes_on_the_results": {"notes": ["By Löwdin's projections, I1's p orbital along the axis of Vzz holds 1.60 electrons, and the two across it 1.84 each on average; I2's p orbital along the axis of Vzz holds 1.56 electrons, and the two across it 1.88 each on average; I3's p orbital along the axis of Vzz holds 1.60 electrons, and the two across it 1.86 each on average. These counts move charge from anions to cations, so they compare only between sites with like neighbours, and to about 0.03 electron. In our tests such counts followed large changes of a gradient, but not always those of about 10%."]}, "run_times": {"this_property": ["r²SCAN+rVV10 single point with electric field gradients (14 atoms, 72 k-points): 11 s on 16 vCPUs (Intel Xeon).", "r²SCAN+rVV10 single point (14 atoms, 72 k-points): 19 s on 16 vCPUs (Intel Xeon).", "Together these used 8.0 vCPU-minutes."]}}